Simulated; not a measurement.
{"formula": "Zn2AlO2N", "space_group": "Cmc2_1", "property": "point defect", "of": {"defect": "Zn vacancy"}, "method": {"name": "HSE06 supercell at one k-point, with the atoms held where r²SCAN left them after a search in PBEsol, and corrected for its size", "program": "VASP 6.6.1, with our DFT code for the band gap and the permittivities, and pydefect 0.10.1 for the correction", "known_error": "This sort of defect wasn't checked systematically, but donors' levels deeper than 0.1 eV were 0.3 eV from measured ones on average, and anion vacancies' 0.5 eV."}, "notes": ["Charges from +4 to −2 were calculated, in a supercell of 72 atoms whose images lie 9.5 Å apart. There, at one mean-value k-point, away from Γ, VASP relaxed 38 defect structures with PBEsol, and then, with r²SCAN, the best at each charge that the defect held. A relaxation stops, often at its first step in the second functional, once it is predicted to gain under 4 meV more in the first or 8 meV in the second, and that gain is counted. One that runs out of steps may have up to 50 meV left. The size correction (after Kumagai and Oba) uses a static permittivity of 8.0 to 10.1 by axis.", "At a charge of 0 or above, the vacancy's holes can bond the anions around it in many ways. So further starting structures brought those anions together, or moved one towards the empty site. The most promising new structures, if any, were also relaxed in r²SCAN, and count where it finds them clearly lower. A still lower one isn't ruled out.", "Each charge's spin was chosen at a k-point that splits degenerate levels, and in PBEsol unless another came close there, so a higher one may be the true one. Only the nearest neighbours are listed, so longer bonds may be left out.", "The remaining notes are on the crystal's structure and ground state.", "The gap of an oxide of Zn, Cd, In or tetravalent Sn in r²SCAN is often half the real one."], "caution": "Some of these results are doubtful; see the notes after them.", "structure": {"cell": {"a": 9.463, "b": 5.531, "c": 5.169}, "sites": [["Zn", "8b", 0.1594, 0.1751, 0], ["Al", "4a", 0, 0.3406, 0.4963], ["O", "8b", 0.1551, 0.1761, 0.6045], ["N", "4a", 0, 0.3548, 0.1405]], "relaxed_in": "r²SCAN", "starting_structure": "a calculated one from the Alexandria database"}, "values": {"host_band_gap_eV": 3.31, "stable_charges": null, "transition_levels": [{"charges": "+2/0", "above_valence_band_eV": null, "below_conduction_band_eV": null}, {"charges": "0/-1", "above_valence_band_eV": null, "below_conduction_band_eV": null}, {"charges": "-1/-2", "above_valence_band_eV": 2.67, "below_conduction_band_eV": 0.64}]}, "ground_state": {"method": "r²SCAN", "program": "our DFT code", "energy_above_hull_meV_per_atom": 10, "magnetic_order": "none"}, "notes_on_the_results": {"notes": ["VASP then ran HSE06 on seven of the defect's structures and on the perfect cell, with the atoms held. Those are the states that were stable in r²SCAN or might become so, and the hybrid hasn't tested any other charge. The valence-band top is the perfect cell's highest level, moved by r²SCAN's step from its k-point to the true top, and the gap of 3.3 eV is HSE06's by our DFT code.", "A hybrid can put a charge's structures and spins in another order than r²SCAN does, and tends to favour bonds between anions. So any other one that r²SCAN had relaxed was to be repeated too, if by r²SCAN's differences of energy it would come within 0.2 eV of being stable in HSE06, or within 0.8 eV where it has more such bonds than r²SCAN's choice. That added three runs, at a charge of +3, +2 and 0. For the charge of +3, a state with one more such bond lies 0.08 eV below the first one that HSE06 ran, and takes its place. r²SCAN had put it 0.36 eV above its own choice.", "The level (−1/−2) lies 2.67 eV above the valence-band top and 0.64 eV below the conduction-band bottom.", "At a charge of −2, its nearest N (at first 1.95 Å away) moves about 0.1 Å outwards, and its 3 nearest O (at first 2.01 to 2.04 Å away) move about 0.2 Å outwards. At a charge of −1, with one unpaired electron and 83% of the atoms' spin on one N, its nearest N (at first 1.95 Å away) moves about 0.2 Å outwards, and its 3 nearest O (at first 2.01 to 2.04 Å away) move about 0.15 Å outwards. At a charge of 0, with two unpaired electrons and 63% of the atoms' spin on two N, its nearest N (at first 1.95 Å away) moves about 0.2 Å outwards, and its 3 nearest O (at first 2.01 to 2.04 Å away) move about 0.25 Å outwards. At a charge of +2, one O atom nearby moves 1.7 Å, into the empty site, and then has 1 N at 1.25 Å.", "At a charge of +4, HSE06 leaves a force of 1.8 eV/Å, net of any in the perfect cell, on an atom of a localised state that misses being stable by 0.16 eV, so that state might gain up to some tenths of an eV by relaxing.", "The study in r²SCAN has these doubts, which the hybrid hasn't tested. With the Fermi level at the valence-band top, Al on Zn's site and a distant vacancy of Al together may cost less, so there this vacancy may turn into such a pair.", "In the study in r²SCAN, the last hole at a charge of +2 is bound hardly more deeply, if at all, than one that traps itself in the perfect crystal, which gains 0.30 eV with its self-interaction avoided. So it may belong or pass to the host, and that charge may not be stable. HSE06 often makes so wide a gap too narrow, by a few tenths of an eV or, in the widest, by over 2 eV, so levels may lie further from one edge or both than is given, and one just inside the true gap may be missed.", "Separate calculations, on this crystal or similar ones, suggest that, at a charge of +4, +3, +2 or +1, the vacancy may have a lower structure than this search found. So the values that this is estimated to change most aren't given, and others may be off by some tenths of an eV. The other values and notes are for the structures that were found, which may persist behind a barrier that wasn't calculated."]}, "run_times": {"this_property": ["Our DFT code, r²SCAN single point (12 atoms, 72 k-points): 8 s on 4 vCPUs (AMD EPYC).", "Our DFT code, HSE06 single point with band energies (12 atoms, 105 k-points, bands at 4 k-points): 80 s on 16 vCPUs (AMD EPYC).", "Our DFT code, r²SCAN single point with band energies (12 atoms, 126 k-points, bands at 4 k-points): 25 s on 4 vCPUs (Intel Xeon Platinum 8259CL).", "Our DFT code, r²SCAN DFPT Γ-point phonons, permittivity and Born charges with their ground state (12 atoms, 120 k-points, further k-points of its own for the field's response): 38 s on 16 vCPUs (AMD EPYC).", "pydefect, finite-size charge corrections, 40 runs: 2 to 4 s each on 4 vCPUs, summing to 86 s.", "Its runs, timed or not, include those on the perfect crystal, and the semilocal search for the defect's structures."]}}